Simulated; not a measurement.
{"material": "Ag(001) on ZrN(001) (rock salt structure)", "family": "metal films on conducting carbides and nitrides", "design": {"metal": "Ag(001)", "substrate": "ZrN(001)"}, "interface": "Ag(001) on ZrN(001) (rock salt structure)", "metal_structure": "fcc", "model": "A clean film on a clean face, at 0 K. It is strained to a common cell with at least six of its atoms to a layer, and never to a smaller one or a multiple of that, even where the two lattices match, so it usually meets the face at many different sites. The work of adhesion is the work to part them, or twice the metal's surface energy if that is less. The contact angle follows from it by the Young–Dupré equation.", "method": "r²SCAN+rVV10 with PAW at 450 eV, in the DFT code. The learned potential PET-MAD searched for the face's reconstruction and the film's placing, and DFT relaxed the lowest that it found, with the ceramic's lower half held and the film's outer layers rigid. There is no dipole correction. Each material's crystal and surface energy, and an insulator's band edges, were calculated once beforehand, and aren't among this design's timed runs.", "check_against_measurements": {"summary": "The work of adhesion was compared with published wetting, mostly read at second hand (Samsonov 1980, Xiao 1996, Nicholas 1998, Frage 2002, and others). Nearly all is of liquid drops, whose works were divided by 0.78, the median ratio of the liquids' measured tensions to the calculated surface energies. Only six pairs on these crystals were scored, too few for a verdict. Changes between Ag, Cu, Co and Ni on TiN were 0.89 J/m² off, against 1.68 for predicting none. The one change of substrate was 2.7 J/m² off, against a single doubtful angle for Co on ZrN, so the least change is supported only for a change of metal. On TiN and TiC, Ag, Cu, Co and Sn came out 0.5 to 1.2 J/m² too high. Pairs that reacted in the laboratory or were disputed were left out, though some are allowed here, such as Co on TiC. The angle was not scored, and the height is unchecked. Those six are all on the rock salt structure. Two that were found later, Cu on Mo₂C and Ag on Ti₂SnC, were missed by 0.1 and 0.2 J/m². The second was calculated to wet fully, so its value is just twice silver's surface energy. The other structures are unchecked, as are films of Sb, Bi and compounds.", "properties": {"work of adhesion": {"bar": "missed, with an error in a change of 1.30 J/m² where at most 0.45 was allowed, on 4 independent changes where 8 were needed", "least_change_taken_as_resolved": "1.5 J/m²"}}}, "work_of_adhesion_J_per_m2": 1.67, "work_to_part_J_per_m2": 1.67, "work_to_part_before_sides_relax_J_per_m2": 2.02, "work_to_part_by_PET_MAD_J_per_m2": 1.13, "given_back_as_sides_relax_J_per_m2": {"film": 0.02, "ceramic": 0.33}, "contact_angle_degrees": 73, "metal_surface_energy_J_per_m2": 1.29, "ceramic_surface_energy_mean_of_both_faces_J_per_m2": 1.92, "first_layer_above_highest_ceramic_atom_angstrom": 2.68, "first_layer_to_nearest_ceramic_atom": {"Ag–Zr": {"least_angstrom": 2.9, "mean_angstrom": 3.05, "film_atoms": 13, "film_atoms_near_the_least": 12, "near_means_within_angstrom": 0.35}, "Ag–N": {"least_angstrom": 2.74, "mean_angstrom": 3.13, "film_atoms": 13, "film_atoms_near_the_least": 4, "near_means_within_angstrom": 0.35}}, "in_the_top_angstrom_of_a_cell_of_the_bare_face": "1 N and 1 Zr", "area_angstrom2": 104.8, "film_principal_strains": [-0.015, -0.015], "angle_as_laid_between_film_shortest_in_plane_bond_and_face_shortest_repeat_degrees": 37.9, "k_mesh": [3, 3, 1], "structure_relaxed_by_PET_MAD": {"cell_angstrom": [[3.237, 9.71, 0.0], [-9.71, 3.237, 0.0], [0.0, 0.0, 27.027]], "elements": ["Zr", "Zr", "Zr", "Zr", "Zr", "Zr", "Zr", "Zr", "Zr", "Zr", "N", "N", "N", "N", "N", "N", "N", "N", "N", "N", "Zr", "Zr", "Zr", "Zr", "Zr", "Zr", "Zr", "Zr", "Zr", "Zr", "N", "N", "N", "N", "N", "N", "N", "N", "N", "N", "Zr", "Zr", "Zr", "Zr", "Zr", "Zr", "Zr", "Zr", "Zr", "Zr", "N", "N", "N", "N", "N", "N", "N", "N", "N", "N", "Zr", "Zr", "Zr", "Zr", "Zr", "Zr", "Zr", "Zr", "Zr", "Zr", "N", "N", "N", "N", "N", "N", "N", "N", "N", "N", "Ag", "Ag", "Ag", "Ag", "Ag", "Ag", "Ag", "Ag", "Ag", "Ag", "Ag", "Ag", "Ag", "Ag", "Ag", "Ag", "Ag", "Ag", "Ag", "Ag", "Ag", "Ag", "Ag", "Ag", "Ag", "Ag", "Ag", "Ag", "Ag", "Ag", "Ag", "Ag", "Ag", "Ag", "Ag", "Ag", "Ag", "Ag", "Ag", "Ag", "Ag", "Ag", "Ag", "Ag", "Ag", "Ag", "Ag", "Ag", "Ag", "Ag", "Ag", "Ag"], "positions_angstrom": [[-4.855, 4.854, 5.649], [-4.855, 8.091, 5.649], [-4.855, 11.328, 5.649], [-1.618, 4.854, 5.649], [-1.618, 8.091, 5.649], [-1.618, 11.328, 5.649], [-8.092, 4.854, 5.649], [1.618, 4.854, 5.649], [1.618, 8.091, 5.649], [-1.618, 1.618, 5.649], [-6.473, 6.472, 5.5], [-6.473, 9.709, 5.5], [-6.473, 12.946, 5.5], [-3.236, 6.472, 5.5], [-3.236, 9.709, 5.5], [-6.473, 3.236, 5.5], [0.0, 3.236, 5.5], [0.0, 6.472, 5.5], [0.0, 9.709, 5.5], [-3.236, 3.236, 5.5], [-6.473, 3.236, 7.828], [-6.473, 6.473, 7.828], [-6.473, 9.71, 7.828], [-3.236, 3.236, 7.828], [-3.236, 6.473, 7.828], [-3.236, 9.71, 7.828], [0.0, 0.0, 7.828], [0.0, 3.236, 7.828], [0.0, 6.473, 7.828], [-0.0, 9.71, 7.828], [-4.855, 4.855, 7.828], [-4.855, 8.091, 7.828], [-4.855, 11.328, 7.828], [-1.618, 4.855, 7.828], [-1.618, 8.091, 7.828], [-4.855, 1.618, 7.828], [-8.091, 4.855, 7.828], [1.618, 4.855, 7.828], [1.618, 8.091, 7.828], [-1.618, 1.618, 7.828], [-4.854, 4.854, 10.109], [-4.857, 8.091, 10.099], [-4.857, 11.335, 10.103], [-1.613, 4.85, 10.112], [-1.614, 8.091, 10.101], [-4.85, 1.623, 10.104], [-8.097, 4.86, 10.114], [1.613, 4.851, 10.111], [1.62, 8.095, 10.11], [-1.613, 1.624, 10.116], [-6.469, 6.474, 10.224], [-6.47, 9.71, 10.217], [0.003, 0.002, 10.231], [-3.231, 6.474, 10.219], [-3.233, 9.711, 10.217], [-6.471, 3.238, 10.22], [0.004, 3.237, 10.241], [0.004, 6.474, 10.222], [0.004, 9.713, 10.222], [-3.232, 3.238, 10.228], [-6.479, 3.228, 12.463], [-6.46, 6.456, 12.473], [-6.465, 9.697, 12.455], [-3.235, 3.256, 12.486], [-3.216, 6.485, 12.455], [-3.24, 9.712, 12.452], [-0.013, -0.005, 12.491], [0.008, 3.236, 12.524], [0.022, 6.479, 12.472], [-0.01, 9.726, 12.466], [-4.848, 4.856, 12.36], [-4.846, 8.087, 12.377], [-4.858, 11.326, 12.372], [-1.607, 4.858, 12.341], [-1.61, 8.098, 12.377], [-4.854, 1.625, 12.37], [-8.091, 4.854, 12.337], [-8.084, 8.086, 12.343], [1.622, 8.093, 12.358], [-1.616, 1.624, 12.336], [-6.117, 18.253, 15.267], [-8.802, 12.532, 15.286], [-11.095, 10.806, 15.109], [-8.327, 16.488, 15.258], [-10.582, 14.762, 15.156], [-12.796, 13.04, 15.374], [-15.024, 11.295, 15.091], [-10.078, 18.714, 15.31], [-12.323, 17.029, 15.272], [-14.552, 15.24, 15.128], [-7.115, 10.29, 15.293], [-14.068, 19.278, 15.285], [-6.563, 14.276, 15.272], [-7.319, 8.305, 17.36], [-6.818, 12.279, 17.37], [-9.099, 10.538, 17.363], [-6.339, 16.267, 17.386], [-8.586, 14.519, 17.364], [-10.806, 12.776, 17.366], [-13.061, 11.027, 17.355], [-8.082, 18.516, 17.361], [-10.323, 16.743, 17.372], [-12.564, 15.033, 17.365], [-14.809, 13.272, 17.355], [-12.067, 19.022, 17.364], [-14.3, 17.247, 17.361], [-6.085, 18.258, 19.49], [-8.824, 12.531, 19.49], [-11.065, 10.789, 19.49], [-8.326, 16.515, 19.49], [-10.567, 14.772, 19.49], [-12.807, 13.029, 19.49], [-15.048, 11.287, 19.49], [-10.069, 18.756, 19.49], [-12.31, 17.013, 19.49], [-14.55, 15.27, 19.49], [-7.081, 10.291, 19.49], [-14.052, 19.253, 19.49], [-6.583, 14.274, 19.49], [-7.33, 8.299, 21.527], [-6.832, 12.282, 21.527], [-9.073, 10.54, 21.527], [-6.334, 16.266, 21.527], [-8.575, 14.523, 21.527], [-10.816, 12.78, 21.527], [-13.056, 11.038, 21.527], [-8.077, 18.506, 21.527], [-10.318, 16.764, 21.527], [-12.558, 15.021, 21.527], [-14.799, 13.278, 21.527], [-12.06, 19.004, 21.527], [-14.301, 17.262, 21.527]]}, "structure_relaxed_by_DFT": {"cell_angstrom": [[3.237, 9.71, 0.0], [-9.71, 3.237, 0.0], [0.0, 0.0, 27.027]], "elements": ["Zr", "Zr", "Zr", "Zr", "Zr", "Zr", "Zr", "Zr", "Zr", "Zr", "N", "N", "N", "N", "N", "N", "N", "N", "N", "N", "Zr", "Zr", "Zr", "Zr", "Zr", "Zr", "Zr", "Zr", "Zr", "Zr", "N", "N", "N", "N", "N", "N", "N", "N", "N", "N", "Zr", "Zr", "Zr", "Zr", "Zr", "Zr", "Zr", "Zr", "Zr", "Zr", "N", "N", "N", "N", "N", "N", "N", "N", "N", "N", "Zr", "Zr", "Zr", "Zr", "Zr", "Zr", "Zr", "Zr", "Zr", "Zr", "N", "N", "N", "N", "N", "N", "N", "N", "N", "N", "Ag", "Ag", "Ag", "Ag", "Ag", "Ag", "Ag", "Ag", "Ag", "Ag", "Ag", "Ag", "Ag", "Ag", "Ag", "Ag", "Ag", "Ag", "Ag", "Ag", "Ag", "Ag", "Ag", "Ag", "Ag", "Ag", "Ag", "Ag", "Ag", "Ag", "Ag", "Ag", "Ag", "Ag", "Ag", "Ag", "Ag", "Ag", "Ag", "Ag", "Ag", "Ag", "Ag", "Ag", "Ag", "Ag", "Ag", "Ag", "Ag", "Ag", "Ag", "Ag"], "positions_angstrom": [[-4.855, 4.854, 5.649], [-4.855, 8.091, 5.649], [-4.855, 11.328, 5.649], [-1.618, 4.854, 5.649], [-1.618, 8.091, 5.649], [-1.618, 11.328, 5.649], [-8.092, 4.854, 5.649], [1.618, 4.854, 5.649], [1.618, 8.091, 5.649], [-1.618, 1.618, 5.649], [-6.473, 6.472, 5.5], [-6.473, 9.709, 5.5], [-6.473, 12.946, 5.5], [-3.236, 6.472, 5.5], [-3.236, 9.709, 5.5], [-6.473, 3.236, 5.5], [0.0, 3.236, 5.5], [0.0, 6.472, 5.5], [0.0, 9.709, 5.5], [-3.236, 3.236, 5.5], [-6.473, 3.236, 7.828], [-6.473, 6.473, 7.828], [-6.473, 9.71, 7.828], [-3.236, 3.236, 7.828], [-3.236, 6.473, 7.828], [-3.236, 9.71, 7.828], [0.0, 0.0, 7.828], [0.0, 3.236, 7.828], [0.0, 6.473, 7.828], [0.0, 9.71, 7.828], [-4.855, 4.855, 7.828], [-4.855, 8.091, 7.828], [-4.855, 11.328, 7.828], [-1.618, 4.855, 7.828], [-1.618, 8.091, 7.828], [-4.855, 1.618, 7.828], [-8.091, 4.855, 7.828], [1.618, 4.855, 7.828], [1.618, 8.091, 7.828], [-1.618, 1.618, 7.828], [-4.854, 4.854, 10.108], [-4.856, 8.088, 10.101], [-4.859, 11.332, 10.104], [-1.613, 4.85, 10.117], [-1.615, 8.091, 10.102], [-4.852, 1.622, 10.105], [-8.098, 4.858, 10.119], [1.614, 4.849, 10.115], [1.619, 8.094, 10.109], [-1.614, 1.623, 10.122], [-6.474, 6.47, 10.206], [-6.475, 9.707, 10.197], [-0.003, 0.002, 10.212], [-3.233, 6.471, 10.198], [-3.237, 9.711, 10.189], [-6.476, 3.238, 10.2], [0.0, 3.236, 10.227], [0.002, 6.472, 10.204], [0.001, 9.714, 10.202], [-3.235, 3.239, 10.21], [-6.487, 3.224, 12.44], [-6.456, 6.454, 12.451], [-6.466, 9.693, 12.434], [-3.244, 3.258, 12.46], [-3.218, 6.488, 12.435], [-3.243, 9.712, 12.419], [-0.021, -0.013, 12.466], [0.007, 3.237, 12.506], [0.017, 6.485, 12.446], [-0.018, 9.726, 12.444], [-4.852, 4.855, 12.344], [-4.85, 8.086, 12.366], [-4.862, 11.323, 12.357], [-1.612, 4.86, 12.323], [-1.614, 8.098, 12.363], [-4.861, 1.625, 12.354], [-8.093, 4.852, 12.318], [-8.087, 8.086, 12.326], [1.617, 8.092, 12.341], [-1.622, 1.622, 12.314], [-6.093, 18.252, 15.2], [-8.812, 12.533, 15.232], [-11.073, 10.805, 15.09], [-8.327, 16.507, 15.183], [-10.584, 14.763, 15.119], [-12.816, 13.029, 15.31], [-15.037, 11.282, 15.067], [-10.065, 18.746, 15.264], [-12.314, 17.022, 15.22], [-14.556, 15.257, 15.105], [-7.091, 10.284, 15.253], [-14.061, 19.259, 15.217], [-6.577, 14.28, 15.197], [-7.323, 8.293, 17.295], [-6.821, 12.29, 17.285], [-9.092, 10.534, 17.286], [-6.342, 16.264, 17.286], [-8.584, 14.527, 17.297], [-10.806, 12.778, 17.287], [-13.059, 11.028, 17.292], [-8.071, 18.512, 17.296], [-10.315, 16.745, 17.284], [-12.564, 15.033, 17.29], [-14.812, 13.272, 17.294], [-12.069, 19.017, 17.286], [-14.306, 17.251, 17.297], [-6.088, 18.256, 19.385], [-8.826, 12.53, 19.385], [-11.067, 10.788, 19.385], [-8.329, 16.514, 19.385], [-10.569, 14.771, 19.385], [-12.81, 13.028, 19.385], [-15.051, 11.285, 19.385], [-10.071, 18.754, 19.385], [-12.312, 17.012, 19.385], [-14.553, 15.269, 19.385], [-7.084, 10.29, 19.385], [-14.055, 19.252, 19.385], [-6.586, 14.273, 19.385], [-7.333, 8.298, 21.422], [-6.835, 12.281, 21.422], [-9.075, 10.538, 21.422], [-6.337, 16.265, 21.422], [-8.578, 14.522, 21.422], [-10.818, 12.779, 21.422], [-13.059, 11.036, 21.422], [-8.08, 18.505, 21.422], [-10.32, 16.763, 21.422], [-12.561, 15.02, 21.422], [-14.802, 13.277, 21.422], [-12.063, 19.003, 21.422], [-14.304, 17.26, 21.422]]}, "run_times": ["search of a film's placings with PET-MAD (132 atoms): 73 s on 16 vCPUs (AMD EPYC).", "r²SCAN+rVV10 relaxation of a slab, 5 runs (52 to 132 atoms): 30 to 251 s each on 16 vCPUs (AMD EPYC)."]}